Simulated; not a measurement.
{"formula": "Na2O2·8H2O", "space_group": "C2/c", "property": "electric field gradients and quadrupole couplings", "method": {"name": "r²SCAN+rVV10", "program": "dft", "known_error": "In our tests on 74 crystals, 83 quadrupole couplings of various elements lay typically 10% from the measured ones, and within 25% four times in five, though small ones can be far off."}, "notes": ["The gradients are for atoms at rest. Vzz is the tensor's principal value of largest size. A coupling is the size of eQVzz/h, for the isotope's tabulated quadrupole moment Q (Stone, IAEA, INDC(NDS)-0833, 2021). A site's number counts its element's sites in the structure's order.", "Our tests had no ²H. Where water or a CH₃, NH₃ or NH₄ group turns, a measured coupling is an average, and can be far smaller.", "The remaining notes are on the crystal's structure and ground state.", "The gap in r²SCAN+rVV10 is typically 20 to 30% too narrow, by our tests."], "caution": "Some of these results are doubtful; see the notes after them.", "structure": {"cell": {"a": 14.143, "b": 6.391, "c": 11.007, "beta": 118.23}, "sites": [["Na", "8f", 0.2014, 0.0057, 0.432], ["O", "8f", 0.0192, 0.4772, 0.6983], ["O", "8f", 0.0419, 0.1623, 0.4164], ["O", "8f", 0.1118, 0.1264, 0.7043], ["O", "8f", 0.1449, 0.3035, 0.014], ["O", "8f", 0.2128, 0.3404, 0.3438], ["H", "8f", 0.0215, 0.3075, 0.3753], ["H", "8f", 0.0688, 0.174, 0.5157], ["H", "8f", 0.0542, 0.0202, 0.6655], ["H", "8f", 0.0766, 0.2616, 0.7087], ["H", "8f", 0.081, 0.3689, 0.9347], ["H", "8f", 0.1195, 0.2583, 0.0771], ["H", "8f", 0.1441, 0.4136, 0.2855], ["H", "8f", 0.2375, 0.1307, 0.6923]], "relaxed_in": "r²SCAN+rVV10", "starting_structure": "a measured one from the Crystallography Open Database"}, "values": {"sites": {"Na": {"Vzz_1e21_V_per_m2": 0.54, "asymmetry": 0.48, "Vzz_axis": "at 65° to its shortest bond (to O)", "isotope": "23Na", "quadrupole_coupling_size_MHz": 1.35, "highest_NQR_line_MHz": 0.701}, "O1": {"Vzz_1e21_V_per_m2": 29.1, "asymmetry": 0.03, "isotope": "17O", "quadrupole_coupling_size_MHz": 18.0, "highest_NQR_line_MHz": 5.4}, "O2": {"Vzz_1e21_V_per_m2": -12.0, "asymmetry": 0.93, "isotope": "17O", "quadrupole_coupling_size_MHz": 7.4, "highest_NQR_line_MHz": 1.98}, "O3": {"Vzz_1e21_V_per_m2": -10.8, "asymmetry": 0.91, "isotope": "17O", "quadrupole_coupling_size_MHz": 6.71, "highest_NQR_line_MHz": 1.8}, "O4": {"Vzz_1e21_V_per_m2": -13.5, "asymmetry": 0.94, "isotope": "17O", "quadrupole_coupling_size_MHz": 8.33, "highest_NQR_line_MHz": 2.23}, "O5": {"Vzz_1e21_V_per_m2": -12.7, "asymmetry": 0.91, "isotope": "17O", "quadrupole_coupling_size_MHz": 7.85, "highest_NQR_line_MHz": 2.11}, "H1": {"Vzz_1e21_V_per_m2": 2.26, "asymmetry": 0.15, "isotope": "2H", "quadrupole_coupling_size_MHz": 0.156, "highest_NQR_line_MHz": 0.123}, "H2": {"Vzz_1e21_V_per_m2": 3.67, "asymmetry": 0.09, "isotope": "2H", "quadrupole_coupling_size_MHz": 0.253, "highest_NQR_line_MHz": 0.196}, "H3": {"Vzz_1e21_V_per_m2": 3.04, "asymmetry": 0.09, "isotope": "2H", "quadrupole_coupling_size_MHz": 0.21, "highest_NQR_line_MHz": 0.163}, "H4": {"Vzz_1e21_V_per_m2": 2.35, "asymmetry": 0.11, "isotope": "2H", "quadrupole_coupling_size_MHz": 0.163, "highest_NQR_line_MHz": 0.127}, "H5": {"Vzz_1e21_V_per_m2": 2.54, "asymmetry": 0.18, "isotope": "2H", "quadrupole_coupling_size_MHz": 0.176, "highest_NQR_line_MHz": 0.14}, "H6": {"Vzz_1e21_V_per_m2": 4.31, "asymmetry": 0.09, "isotope": "2H", "quadrupole_coupling_size_MHz": 0.298, "highest_NQR_line_MHz": 0.23}, "H7": {"Vzz_1e21_V_per_m2": 2.95, "asymmetry": 0.14, "isotope": "2H", "quadrupole_coupling_size_MHz": 0.204, "highest_NQR_line_MHz": 0.16}, "H8": {"Vzz_1e21_V_per_m2": 3.67, "asymmetry": 0.1, "isotope": "2H", "quadrupole_coupling_size_MHz": 0.254, "highest_NQR_line_MHz": 0.197}}}, "ground_state": {"method": "r²SCAN+rVV10", "program": "dft", "energy_above_hull_meV_per_atom": 16, "magnetic_order": "none"}, "notes_on_the_results": {"notes": ["Where the asymmetry is near 1, Vzz's sign and axis say little.", "The remaining notes are on the crystal's structure and ground state.", "Its volume ends 7% smaller than in the measured structure from which it began. The calculation leaves out thermal and zero-point expansion."]}, "run_times": {"this_property": ["r²SCAN+rVV10 single point with electric field gradients (56 atoms, 100 k-points): 15 s on 16 vCPUs (AMD EPYC)."]}}